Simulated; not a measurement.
{"formula": "CuSbSe2", "space_group": "Pnma", "property": "point defect", "of": {"defect": "Sb on Cu's site"}, "method": {"name": "HSE06 supercell at one k-point, with the atoms held where r²SCAN+rVV10 left them after a search in PBEsol, and corrected for its size", "program": "VASP 6.6.1, with our DFT code for the band gap and the permittivities, and pydefect 0.10.1 for the correction", "known_error": "This sort of defect wasn't checked systematically, but donors' levels deeper than 0.1 eV were 0.3 eV from measured ones on average, and anion vacancies' 0.5 eV."}, "notes": ["Charges from +4 to +2 were calculated, in a supercell of 64 atoms whose images lie 10.2 Å apart. There, at one mean-value k-point, away from Γ, VASP relaxed ten defect structures with PBEsol, and then, with r²SCAN+rVV10, the best at each charge that the defect held. A relaxation stops, often at its first step in the second functional, once it is predicted to gain under 4 meV more in the first or 8 meV in the second, and that gain is counted. One that runs out of steps may have up to 50 meV left. The size correction (after Kumagai and Oba) uses a static permittivity of 16 to 55 by axis.", "Only the nearest neighbours are listed, so longer bonds may be left out.", "A shallow level's depth isn't the hybrid's own, since the model takes its mass and permittivity from the study in r²SCAN.", "The remaining notes are on the crystal's structure and ground state.", "r²SCAN+rVV10 puts Cu's and Ag's filled d levels too high, so such a compound's gap is typically 0.6 to 1.1 eV too narrow, and can close."], "caution": "Some of these results are doubtful; see the notes after them.", "structure": {"cell": {"a": 6.347, "b": 3.969, "c": 14.923}, "sites": [["Cu", "4c", 0.2462, 0.25, 0.1716], ["Sb", "4c", 0.2749, 0.25, 0.9404], ["Se", "4c", 0.1213, 0.25, 0.3236], ["Se", "4c", 0.3756, 0.25, 0.5972]], "relaxed_in": "r²SCAN+rVV10", "starting_structure": "a calculated one from the Materials Project"}, "values": {"host_band_gap_eV": 1.21, "stable_charges": [2, 1, 0], "further_charges_may_be_stable": true, "transition_levels": [{"charges": "+2/+1", "above_valence_band_eV": 1.17, "below_conduction_band_eV": 0.04, "kind": "shallow donor"}, {"charges": "+1/0", "above_valence_band_eV": 1.2, "below_conduction_band_eV": 0.01, "kind": "shallow donor"}]}, "ground_state": {"method": "r²SCAN+rVV10", "program": "our DFT code", "energy_above_hull_meV_per_atom": 0, "magnetic_order": "none"}, "notes_on_the_results": {"notes": ["VASP then ran HSE06 on one of the defect's structures and on the perfect cell, with the atoms held. Those are the states that were stable in r²SCAN or might become so, and the hybrid hasn't tested any other charge. The valence-band top is the perfect cell's highest level, moved by r²SCAN's step from its k-point to the true top, and the gap of 1.2 eV is HSE06's by our DFT code. These values leave out spin–orbit coupling, which narrows the ground state's gap by 0.04 eV.", "As the Fermi level rises through the gap, the defect's charge goes from +2 to +1, then 0. (+2/+1) is shallow: no supercell had that charge, and a hydrogen-like model with a calculated band mass of 0.51 free-electron masses binds it by roughly 0.04 eV. (+1/0) is shallow: no supercell had that charge, and a hydrogen-like model with a calculated band mass of 0.51 free-electron masses binds it by roughly 0.01 eV. No negative state was found to be stable in the gap.", "Counting from the valence-band top, the study from r²SCAN+rVV10's energies, in the same gap, has (+2/+1) shallow, about 0.04 eV from the conduction-band bottom by a hydrogen-like model; (+1/0) shallow, about 0.01 eV from the conduction-band bottom by a hydrogen-like model.", "At a charge of +2, it has 4 Se at 2.69 to 2.73 Å, where Cu had 4 Se at 2.40 Å, and lies 0.4 Å off the site.", "No run was made at a charge of +1 and 0, so a deeper state there isn't ruled out. No run was made at a negative charge, since the search stops where PBEsol shows no level of the defect's own for more electrons, so such a state isn't ruled out."]}, "run_times": {"this_property": ["Our DFT code, r²SCAN single point, 2 runs (16 atoms): 11 s (24 k-points) and 31 s (112 k-points) on 4 vCPUs (AMD EPYC).", "Our DFT code, r²SCAN single point with band energies, 3 runs (16 atoms, 72 k-points): from 9 s (bands at 32 k-points) to 17 s (bands at 95 k-points) on 16 vCPUs (AMD EPYC), summing to 36 s.", "Our DFT code, r²SCAN single point with band energies, 2 runs (16 atoms): 22 s (72 k-points, bands at 6 k-points) and 24 s (64 k-points, bands at 4 k-points) on 4 vCPUs (AMD EPYC).", "Our DFT code, HSE06 single point with band energies (16 atoms, 64 k-points, bands at 3 k-points): 3.3 min on 32 vCPUs (AMD EPYC).", "Our DFT code, HSE06 single point (16 atoms, 64 k-points): 2.2 min on 32 vCPUs (AMD EPYC).", "Our DFT code, r²SCAN DFPT Γ-point phonons, permittivity and Born charges with their ground state (16 atoms, 72 k-points, 200-point k-mesh for the density and further k-points of its own for the field's response): 6.0 min on 16 vCPUs (AMD EPYC).", "pydefect, finite-size charge corrections, 12 runs: 2 to 3 s each on 4 vCPUs (AMD EPYC), summing to 32 s.", "Its runs, timed or not, include those on the perfect crystal, and the semilocal search for the defect's structures."]}}